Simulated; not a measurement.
{"formula": "Mg2ZnSeS2", "space_group": "Cmc2_1", "property": "point defect", "of": {"defect": "N on S's site"}, "method": {"name": "DD-RSH-CAM supercell at one k-point, with the atoms held where r²SCAN left them after a search in PBEsol, and corrected for its size", "program": "VASP 6.6.1, with our DFT code for the band gap and the permittivities, and pydefect 0.10.1 for the correction", "known_error": "Four deep acceptors' levels were 0.4 to 1.2 eV deeper than measured."}, "notes": ["Charges from +3 to −1 were calculated, in a supercell of 48 atoms whose images lie 9.6 Å apart. There, at one mean-value k-point, away from Γ, VASP relaxed 24 defect structures with PBEsol, and then, with r²SCAN, the best at each charge that the defect held. A relaxation stops, often at its first step in the second functional, once it is predicted to gain under 4 meV more in the first or 8 meV in the second, and that gain is counted. One that runs out of steps may have up to 50 meV left. The size correction (after Kumagai and Oba) uses a static permittivity of 7.0 to 7.6 by axis.", "Only the nearest neighbours are listed, so longer bonds may be left out.", "The remaining notes are on the crystal's structure and ground state.", "The gap in r²SCAN is typically 20 to 30% too narrow, by our tests."], "caution": "Some of these results are doubtful; see the notes after them.", "values": {"host_band_gap_eV": 4.69, "stable_charges": [3, 0, -1], "transition_levels": [{"charges": "+3/0", "above_valence_band_eV": 0.9, "below_conduction_band_eV": 3.79}, {"charges": "0/-1", "above_valence_band_eV": 1.42, "below_conduction_band_eV": 3.27}]}, "structure": {"cell": {"a": 11.991, "b": 6.971, "c": 6.532}, "sites": [["Mg", "8b", 0.1706, 0.1625, 0], ["Zn", "4a", 0, 0.3251, 0.4845], ["Se", "4a", 0, 0.3421, 0.8607], ["S", "8b", 0.163, 0.1692, 0.3759]], "relaxed_in": "r²SCAN", "starting_structure": "a calculated one from the Alexandria database"}, "ground_state": {"method": "r²SCAN", "program": "our DFT code", "energy_above_hull_meV_per_atom": 36, "magnetic_order": "none"}, "notes_on_the_results": {"notes": ["VASP then ran DD-RSH-CAM on six of the defect's structures and on the perfect cell, with the atoms held. Those are the states that were stable in r²SCAN or might become so, and the hybrid hasn't tested any other charge. The valence-band top is the perfect cell's highest level, moved by r²SCAN's step from its k-point to the true top, and the gap of 4.7 eV is DD-RSH-CAM's by our DFT code. DD-RSH-CAM's share of exact exchange falls from 100% at short range to 22% at long range, which is the inverse of the crystal's electronic permittivity, and is half way between at 0.4 Å.", "As the Fermi level rises through the gap, the defect's charge goes from +3 to 0, then −1. (+3/0) lies 0.90 eV above the valence-band top and 3.79 eV below the conduction-band bottom. It takes more than one electron at once (negative U), and there the charge +2 lies 0.33 eV higher and +1 lies 0.30 eV higher. (0/−1) lies 1.42 eV above the valence-band top and 3.27 eV below the conduction-band bottom.", "Counting from the valence-band top, the study from r²SCAN's energies, in HSE06's gap of 3.8 eV, has (+3/0) unsettled at 0.15 eV; (0/−1) at 1.06 eV. That puts (0/−1) 2.75 eV below HSE06's conduction-band bottom. That study's energy at a charge of 0 isn't plain r²SCAN's, whose self-interaction tends to spread a carrier. The trapped hole's energy is taken from its orbital, as calculated in the same structure without that carrier.", "At a charge of −1, it has 1 Zn at 1.95 Å and 3 Mg at 2.02 Å, where S had 1 Zn at 2.35 Å and 3 Mg at 2.45 Å. At a charge of 0, with one unpaired electron and 83% of the atoms' spin on one N, it has 1 Zn at 2.00 Å and 3 Mg at 2.15 Å, where S had 1 Zn at 2.35 Å and 3 Mg at 2.45 Å. At a charge of +3, it has 1 S at 1.71 Å, 1 Zn at 1.98 Å and 2 Mg at 2.14 Å, where S had 1 Zn at 2.35 Å and 3 Mg at 2.45 Å (of which 1 Mg is now 3.84 Å away), and lies 0.9 Å off the site, and one S atom has moved 2.2 Å towards the defect's site, and one S and one Se have formed a bond of 2.31 Å.", "At a charge of +2, DD-RSH-CAM leaves a force of 1.6 eV/Å, net of any in the perfect cell, on an atom of a localised state that misses being stable by 0.33 eV, so that state might gain up to some tenths of an eV by relaxing. With self-interaction taken out, the study in r²SCAN traps a hole 1.06 eV from the valence-band top, at a charge of 0. Methods can differ by half an eV or more on such a carrier, even on one structure.", "In the study in r²SCAN, the last hole at a charge of +3 is bound hardly more deeply, if at all, than one that traps itself in the perfect crystal, which gains 0.20 eV with its self-interaction avoided. So it may belong or pass to the host, and that charge may not be stable."]}, "run_times": {"this_property": ["Our DFT code, r²SCAN DFPT permittivity and Born charges with their ground state (12 atoms, 36 k-points, further k-points of its own for the field's response): 16 s on 16 vCPUs (AMD EPYC).", "Our DFT code, RPA@r²SCAN dielectric matrix at one q-point with its ground state (12 atoms, 4 k-points, 1,139 empty bands, 150 eV screening cutoff): 36 s on 16 vCPUs (AMD EPYC).", "Our DFT code, DD-RSH-CAM single point (12 atoms, 3×3×3 k-mesh): 35 s on 16 vCPUs (AMD EPYC).", "Our DFT code, r²SCAN single point (12 atoms, 36 k-points): 14 s on 4 vCPUs (Intel Xeon Platinum 8259CL).", "Our DFT code, HSE06 single point (12 atoms, 3×3×3 k-mesh): 29 s on 16 vCPUs (AMD EPYC).", "Our DFT code, r²SCAN single point with band energies (12 atoms, 105 k-points, bands at 4 k-points): 11 s on 4 vCPUs (Intel Xeon 6975P-C).", "Our DFT code, r²SCAN DFPT Γ-point phonons, permittivity and Born charges with their ground state (12 atoms, 36 k-points, further k-points of its own for the field's response): 39 s on 16 vCPUs (AMD EPYC).", "pydefect, finite-size charge corrections, 39 runs: 1 to 4 s each on 4 vCPUs, summing to 92 s.", "Its runs, timed or not, include those on the perfect crystal, and the semilocal search for the defect's structures."]}}